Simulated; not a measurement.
{"formula": "La3Ni2Si4", "space_group": "C2/m", "property": "electric field gradients and quadrupole couplings", "method": {"name": "r²SCAN", "program": "our DFT code", "known_error": "In our tests on 74 crystals, 83 quadrupole couplings of various elements lay typically 10% from the measured ones, and within 25% four times in five, though small ones can be far off."}, "notes": ["The gradients are for atoms at rest. Vzz is the tensor's principal value of largest size. A coupling is the size of eQVzz/h, for the isotope's tabulated quadrupole moment Q (Stone, IAEA, INDC(NDS)-0833, 2021). A site's number counts its element's sites in the structure's order.", "The gradient at Ni is less sure than the known error says. In our repeats of gradients over 0.3 × 10²¹ V/m² that passed our other checks, our DFT code's and VASP's sizes differed by over a quarter at 17 of 48 sites of Ni and 12 of 44 of Ir, against 4% of all others."], "caution": "Some of these results are doubtful; see the notes after them.", "structure": {"cell": {"a": 11.33, "b": 4.053, "c": 8.313, "beta": 97.15}, "sites": [["La", "2a", 0, 0, 0], ["La", "4i", 0.3365, 0, 0.3381], ["Ni", "4i", 0.3917, 0, 0.7223], ["Si", "4i", 0.0559, 0, 0.3811], ["Si", "4i", 0.28, 0, 0.9317]], "relaxed_in": "r²SCAN", "starting_structure": "a calculated one from the Alexandria database"}, "values": {"sites": {"La1": {"Vzz_1e21_V_per_m2": -5.18, "asymmetry": 0.34, "Vzz_axis": "at 18° to its shortest bond (to Si)", "isotope": "139La", "quadrupole_coupling_size_MHz": 25.8, "highest_NQR_line_MHz": 5.47}, "La2": {"Vzz_1e21_V_per_m2": -5.66, "asymmetry": 0.33, "Vzz_axis": "at 28° to its shortest bond (to Ni)", "isotope": "139La", "quadrupole_coupling_size_MHz": 28.2, "highest_NQR_line_MHz": 5.98}, "Ni": {"Vzz_1e21_V_per_m2": 3.65, "asymmetry": 0.2, "isotope": "61Ni", "quadrupole_coupling_size_MHz": 14.3, "highest_NQR_line_MHz": 7.19}, "Si1": {"Vzz_1e21_V_per_m2": 2.34, "asymmetry": 0.89}, "Si2": {"Vzz_1e21_V_per_m2": 3.2, "asymmetry": 0.26}}}, "ground_state": {"method": "r²SCAN", "program": "our DFT code", "energy_above_hull_meV_per_atom": 18, "magnetic_order": "none"}, "notes_on_the_results": {"notes": ["At Ni, Si1 and Si2, a coarser mesh of k-points may change the gradient by up to a quarter, or by 0.04 × 10²¹ V/m² where it is small.", "Where the asymmetry is near 1, Vzz's sign and axis say little."]}, "run_times": {"this_property": ["Our DFT code, r²SCAN single point with electric field gradients, 2 runs (9 atoms): 19 s (1,080 k-points) and 37 s (2,160 k-points) on 16 vCPUs (AMD EPYC)."]}}